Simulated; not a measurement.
{"formula": "MnF4", "space_group": "I4_1/a", "property": "effective masses", "method": {"name": "r²SCAN+U without spin–orbit coupling or phonons, as the bare bands' conductivity masses, averaged over each edge's carriers at 300 K", "program": "The DFT code and BoltzTraP2 26.3.1"}, "notes": ["A carrier's mass is the harmonic mean over directions.", "The distance to the next band is the least at one k-point, among the states within 0.1 eV of the edge.", "The moments are held in their order, which a real crystal may have lost at 300 K. Another order, even of nearly the same energy, can halve or double a heavy mass.", "These masses can depend strongly on the U, and with the same U two codes differed by a quarter in one of our tests. Real carriers in such a crystal may hop as small polarons, which are left out.", "Coordinates of k are in the reciprocal axes of the conventional cell.", "The remaining notes are on the crystal's structure and ground state.", "In our tests on five chlorides and bromides, the gap in r²SCAN with a U was up to 1.5 eV too narrow. We have tested no fluoride, whose gap may be several eV too narrow.", "r²SCAN+U can choose the wrong magnetic order, or give one to a crystal that really has none."], "caution": "Some of these results are doubtful; see the notes after them.", "structure": {"origin_choice": 2, "cell": {"a": 12.611, "c": 6.061}, "sites": [["Mn", "16f", 0.1203, 0.12, 0.2634], ["F", "16f", 0.0254, 0.3822, 0.2194], ["F", "16f", 0.0296, 0.3612, 0.7993], ["F", "16f", 0.1128, 0.0206, 0.4535], ["F", "16f", 0.1308, 0.017, 0.0264]], "relaxed_in": "r²SCAN+U (U = 1.7 eV on Mn)", "starting_structure": "a calculated one from the Materials Project"}, "values": {"electron_mass_mₑ": 12, "electron_masses_by_direction_mₑ": {"in the ab plane": 9.0, "along c": 26}, "electron_density_of_states_mass_mₑ": 7.0, "effective_density_of_conduction_states_at_300_K_per_cm3": 4.7e+20, "conduction_bottom_at": "Γ", "distance_to_the_next_conduction_band_of_its_spin_eV": 0.0, "hole_mass_mₑ": 23, "hole_masses_by_direction_mₑ": {"in the ab plane": 21, "along c": 30}, "hole_density_of_states_mass_mₑ": 11, "effective_density_of_valence_states_at_300_K_per_cm3": 9.7e+20, "valence_top_at": "zone-boundary point k = (1, 0, 0)", "distance_to_the_next_valence_band_of_its_spin_eV": 0.0}, "ground_state": {"method": "r²SCAN+U", "program": "dft", "energy_above_hull_meV_per_atom": 0, "magnetic_order": "antiferromagnetic", "kind_of_order_is_decided_in_this_method": false}, "notes_on_the_results": {"notes": ["The remaining notes are on the crystal's structure and ground state.", "The magnetic order is undecided, since the lowest states are too close to rank with confidence.", "The gap depends on the order: in r²SCAN+U and on the same k-points, another state, with a net moment of 3.0 μB per formula unit, has a gap that is 0.26 eV narrower."], "on_the_method": {"known_error": "We have no test on magnets or on bands as narrow as its electrons' and holes', whose masses depend strongly on the functional and the U, and whose real carriers often hop as small polarons."}}, "run_times": {"this_property": ["r²SCAN+U single point with band energies, 6 runs (40 atoms, 81 k-points, spin-polarised): from 2.0 min (bands at 102 k-points) to 3.0 min (bands at 160 k-points) on 16 vCPUs, summing to 15 min.", "BoltzTraP2, band interpolation and Boltzmann transport (40 atoms, 24 bands, 90 irreducible k-points): 6 s on 4 vCPUs (Intel Xeon).", "Together these used 4.0 vCPU-hours."]}}